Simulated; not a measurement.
{"step": "H2O* + F* → HF* + OH*", "covered_by": "F*, 12 in the cell, or 10.8 a nm²", "face": "Mo(321)", "about": "Part of a network of reactions for the thermal atomic layer deposition of Mo on itself. The slab was cut from the crystal at rev-vdW-DF2's lattice (a = 3.149 Å), and is 8.2 Å thick, with its lowest 45% of atoms held. It has narrow (110) terraces, between close-packed steps. In rev-vdW-DF2's tests of this slab with Cl, CO and an adatom, a finer k-mesh than the energies' moved an energy of adsorption by up to 0.02 eV (0.9%), a wider cell (where the site was the same) by 0.010 eV (0.5%), and more held layers by 0.007 eV (0.4%), where the percentages are of those energies' mean size.", "method": "Plane-wave PAW DFT in our DFT code. rev-vdW-DF2 made the structures and vibrations, from starts that learned potentials proposed, and r²SCAN+rVV10, optB88-vdW and RPBE are single points on those structures. optB88-vdW is close kin to rev-vdW-DF2, so their agreement shows little. RPBE has no dispersion, so it binds large fragments too weakly, to the slab and to each other. A star marks what is adsorbed. Energies are electronic, with no zero-point energy unless they say so. PET-MAD ran with D3 dispersion. The slab is Mo66, with its lowest 30 atoms held, in a cell of 1.11 nm² by 25 Å, with a dipole correction. Its k-mesh is 2×2 shifted for structures and 3×3 for energies, which are extrapolated from a Gaussian smearing of 0.2 eV. Each energy had a search for lower electronic states. rev-vdW-DF2's also tested for a magnet, and the other methods have spin only where it found one. In a bond or a structure the slab's atoms are marked (s) and the layer's (l), and z is from the slab's highest atom under the layer alone. Atoms count as bonded within 1.22 times the sum of their covalent radii plus 0.1 Å, and hollows of different stacking aren't told apart. Wavenumbers are with the slab held still, so by the reduced mass the stretch of a bond to one of its atoms is too low, by up to about half where that atom is much the lighter. The layer is held still too, so the stretch of a heavy atom's bond to one of its light atoms can be several times too low. The layer's copies are spectators, and whatever the equation names is added to them. Every structure has that same count, which stay whole on the slab but are arranged anew, and its energy is taken against the layer alone, as its own search arranged it, which needn't be the lowest way. What is added can squeeze the spectators into the rest of a small cell, which can cost more than on a wide face at this coverage. Only a metal atom that is added, bare or in a complex, may bond to spectators, and not if one of its ligands is their like. Any other bond to one counts as another species, and so as another step. Whether such a layer would form, or last at a process's temperature, isn't tested here. Each reactant and product is at its lowest found, in a cell of its own with the whole layer.", "the_layer_alone_in_rev-vdW-DF2": {"copies_by_their_bonds": {"F to 2 Mo": 6, "F to 3 Mo": 6}}, "search": "The learned potential PET-MAD began 18 scans and 40 guesses with the bonds half made, tried tops in 64 further arrangements of the spectators, and refined the lowest. DFT tried 3 of its lowest paths, and a lower one may exist. Moves between sites, of the spectators too, are taken to be faster than the step.", "known_errors": ["Against 15 barriers of small molecules on Ru, Rh, Ir and NiAl, derived from measurements (three are those of functionals that match molecular beams, one of them RPBE), the mean absolute error was 0.41 eV (46% of the mean size) in rev-vdW-DF2, 0.50 (55%) in r²SCAN+rVV10, 0.35 (39%) in optB88-vdW and 0.16 (18%) in RPBE. On average rev-vdW-DF2 put the 7 from the gas 0.56 eV (77%) too low, the 5 splittings on the surface 0.29 eV (31%) too low and the 3 recombinations 0.28 eV (22%) too high. In rev-vdW-DF2, 29 differences between them of over 0.2 eV (0.87 on average) were 58% off, and 86% had the right sign. So rev-vdW-DF2 missed our pass mark (0.2 eV and 25%, with differences under 50% off and 85% right in sign). RPBE met it. Trends between faces are barely tested. No measured case had a halogen, a precursor or a large ligand, or was on Mo or a silicide.", "That check is of clean faces. Among spectators only two values were checked, water's binding among O on Ru and CO's barrier to burning among O on Rh (with 0.44 of a layer, against the measured 0.5), and the mean absolute error was 0.18 eV (20% of the mean size) in rev-vdW-DF2, 0.33 (37%) in r²SCAN+rVV10, 0.18 (21%) in optB88-vdW and 0.27 (30%) in RPBE. These are too few for a pass.", "A lower arrangement may exist. A fragment that is no step's reactant has seldom had such a start.", "Of 161 random states and tops on covered faces, a search twice as long from another seed found one lower by over 0.1 eV for 29 (18%), by 1.12 eV at most, and only a higher one for 25. It found one for 1 of the 2 that had none.", "In 14 random cases with no spin in the narrower cells, VASP's r²SCAN+rVV10 gave the saddles' heights over their two ends within 0.008 eV of this program's on average (1.0% of their mean size), and 0.04 eV at worst."], "outcome": "The top is a saddle that was converged on DFT's forces, with a negative curvature along its mode. DFT relaxations from its two sides gave the structures before and after it. Those could stop at 0.05 eV/Å, so either may be a shelf and no true minimum.", "top_above_the_reactants_eV": {"covered": {"rev-vdW-DF2": 0.26, "r²SCAN+rVV10": 0.39, "optB88-vdW": 0.31, "RPBE": 0.38, "range": "0.13 eV, 39% of their mean size (0.13 eV without RPBE)"}, "clean": {"rev-vdW-DF2": 0.62, "r²SCAN+rVV10": 0.65, "optB88-vdW": 0.63, "RPBE": 0.64}}, "top_above_the_products_eV": {"covered": {"rev-vdW-DF2": 0.37, "r²SCAN+rVV10": 0.4, "optB88-vdW": 0.38, "RPBE": 0.5, "range": "0.13 eV, 32% of their mean size (0.03 eV without RPBE)"}, "clean": {"rev-vdW-DF2": 0.21, "r²SCAN+rVV10": 0.2, "optB88-vdW": 0.19, "RPBE": 0.22}}, "reaction_energy_eV": {"covered": {"rev-vdW-DF2": -0.11, "r²SCAN+rVV10": -0.01, "optB88-vdW": -0.07, "RPBE": -0.13, "range": "0.12 eV, of values near zero (0.10 eV without RPBE)", "signs": "too near zero to tell"}, "clean": {"rev-vdW-DF2": 0.41, "r²SCAN+rVV10": 0.46, "optB88-vdW": 0.43, "RPBE": 0.42}}, "rise_of_the_top_from_the_clean_face_eV": {"rev-vdW-DF2": 1.28, "r²SCAN+rVV10": 1.35, "optB88-vdW": 1.27, "RPBE": 1.68, "range": "0.41 eV, 29% of their mean size (0.08 eV without RPBE)", "signs": "agree"}, "rates": {"about": "By transition-state theory, at kT/h over the highest in free energy of the top and the two sides, with no tunnelling, diffusion or count of equivalent paths. Where two fragments meet, a constant is per site, and is to be multiplied by both coverages. The adsorbate's atoms vibrate harmonically on a rigid slab, with imaginary modes and those under 50 cm⁻¹ raised to that, which understates the entropy of what is loosely bound. They leave out the layer's own vibrations and the entropy of its arrangements.", "°C": [200, 300, 400], "forward": {"rev-vdW-DF2_zero_point_change_to_the_top_eV": -0.06, "rev-vdW-DF2_prefactor_over_the_top_at_300_°C_per_s": "4.5e+11", "log10_rate_constant_per_s": {"rev-vdW-DF2": [9.6, 9.9, 10.1], "r²SCAN+rVV10": [8.3, 8.8, 9.2], "optB88-vdW": [9.1, 9.4, 9.7], "RPBE": [8.4, 8.9, 9.2], "range": [1.3, 1.1, 0.9], "range_without_RPBE": [1.3, 1.1, 0.9]}}, "backward": {"rev-vdW-DF2_zero_point_change_to_the_top_eV": -0.04, "rev-vdW-DF2_prefactor_over_the_top_at_300_°C_per_s": "3.8e+11", "log10_rate_constant_per_s": {"rev-vdW-DF2": [8.1, 8.6, 9.0], "r²SCAN+rVV10": [7.8, 8.4, 8.9], "optB88-vdW": [8.0, 8.6, 9.0], "RPBE": [6.7, 7.5, 8.1], "range": [1.4, 1.1, 0.9], "range_without_RPBE": [0.3, 0.2, 0.1]}}}, "in_rev-vdW-DF2": {"apart": {"H2O*": "no bond to the slab", "F*": "F to 2 Mo", "HF*": "no bond to the slab", "OH*": "O to 3 Mo"}, "along_the_path": {"before": {"eV_against_the_top_on_the_structures_mesh": -0.16, "parting_O1–H2_Å": 0.98, "forming_H2–F4_Å": 1.92, "bonded": "O to 2 Mo; F to 2 Mo"}, "top": {"eV_against_the_top_on_the_structures_mesh": 0.0, "parting_O1–H2_Å": 1.14, "forming_H2–F4_Å": 1.25, "bonded": "O to 2 Mo; F to 1 Mo"}, "after": {"eV_against_the_top_on_the_structures_mesh": -0.12, "parting_O1–H2_Å": 1.67, "forming_H2–F4_Å": 0.97, "bonded": "O to 2 Mo"}}, "at_the_top": {"bonds_to_the_slab_Å": {"O1–Mo(s)": [2.27, 2.31], "F4–Mo(s)": [2.22]}, "own_bonds_Å": {"O1–H2": 1.14, "O1–H3": 0.99, "H2–F4": 1.25}, "bader_charge_e": -0.63, "bader_charges_e": {"O1": -1.2, "H2": 0.66, "H3": 0.62, "F4": -0.71}, "work_function_eV": {"the_layer_alone": 5.55, "with_it": 5.82}, "wavenumbers_cm-1": "255i 142 179 190 329 541 711 845 913 1314 1628 3410", "to_the_nearest_spectators_Å": ["H3–F(l) 1.93", "F4–F(l) 2.52", "F4–F(l) 2.68"], "structure_Å": "O1 0.00 0.00 0.94; H2 -0.12 0.98 1.51; H3 -0.60 -0.72 1.25; F4 -0.31 2.19 1.70; Mo(s) -0.57 1.22 -0.89; Mo(s) 1.39 -0.52 -0.84; Mo(s) 0.34 3.52 0.05; F(l) -1.85 -2.19 1.26; F(l) 1.99 3.17 1.35; F(l) -0.31 4.87 1.51"}}, "notes": ["H2O* is bound differently on the clean face (O to 1 Mo), so the two faces' values are of unlike states.", "HF* is bound differently on the clean face (F to 1 Mo), so the two faces' values are of unlike states."], "run_times": ["a search for a fragment's layers with the learned potential PET-MAD (92 atoms): 2,393 s on 16 vCPUs (AMD EPYC).", "anneals by molecular dynamics, and relaxations with a learned potential, and not DFT (78 atoms): 131 s on one shared H100.", "relaxations with a learned potential, and not DFT (78 atoms): 2 s on one shared H100.", "rev-vdW-DF2 relaxation of a slab in our DFT code, 4 runs (78 atoms): 88 to 220 s each on 16 vCPUs (AMD EPYC).", "rev-vdW-DF2 single point on a slab in our DFT code, with a search for lower electronic states, 3 runs (78 to 82 atoms): 23 to 756 s each on 16 vCPUs (AMD EPYC, Intel Xeon).", "a search for a fragment's poses with the learned potential PET-MAD (69 atoms): 110 s on 16 vCPUs (AMD EPYC).", "a search for a step's saddles with the learned potential PET-MAD, 2 runs (70 to 82 atoms): 891 to 1,669 s each on 16 vCPUs (AMD EPYC, Intel Xeon).", "a search for a fragment's poses among spectators with the learned potential PET-MAD (81 atoms): 261 s on 16 vCPUs (AMD EPYC).", "rev-vdW-DF2 search for a saddle and its ends in our DFT code, with the learned potential PET-MAD choosing the steps (82 atoms): 595 s on 16 vCPUs (AMD EPYC).", "r²SCAN+rVV10 single point on a slab in our DFT code, with a search for lower electronic states, 2 runs (78 to 82 atoms): 198 to 294 s each on 16 vCPUs (AMD EPYC, Intel Xeon).", "optB88-vdW single point on a slab in our DFT code, with a search for lower electronic states, 2 runs (78 to 82 atoms): 85 to 90 s each on 16 vCPUs (AMD EPYC).", "RPBE single point on a slab in our DFT code, with a search for lower electronic states, 2 runs (78 to 82 atoms): 56 to 65 s each on 16 vCPUs (AMD EPYC).", "rev-vdW-DF2 force constants of an adsorbate by finite differences in our DFT code (82 atoms): 578 s on 16 vCPUs (Intel Xeon)."]}